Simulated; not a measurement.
{"formula": "C20H20AgF6N4P", "space_group": "I-4", "property": "relaxed structure and formation energy", "method": {"name": "r²SCAN+rVV10", "program": "dft", "known_error": "On molecular and organic crystals with hydrogen in our tests, none with a Hubbard U, it put 14 formation energies 0.1 eV per atom below their measured enthalpies, and made volumes 5% too small, on average. Its competing phases and elements may have used any of our builds. Put on one zero, their energies agreed within 0.13 meV per atom in nine of ten, but about one magnetic run in fifty ended in another state."}, "notes": ["The hull is built from a list of measured and predicted phases of these elements, in the same method. Most of those were relaxed by a learned potential and then loosely by DFT, which in a few left the potential's cell as it was.", "In our tests the cohesive energies of 22 transition metals missed by 0.4 eV per atom on average, and a compound carries its elements' errors in proportion.", "The formation energy leaves out zero-point energy, which matters with so much hydrogen.", "The cohesive energy is relative to free atoms, and not to free molecules.", "An organic compound can lie far above the hull and still keep, since its bonds change only over high barriers.", "The groups are judged by their atoms' distances, and leave out bonds to metals.", "A label such as C1 counts that element's sites, in the structure's order.", "The formation energy is relative to fcc Ag, graphite, black P (measured enthalpies usually start from red P or else from white P, which lies higher), N₂ molecules, H₂ molecules and F₂ molecules.", "Our list of phases has no other structure of this formula, so none was compared.", "r²SCAN+rVV10 puts Cu's and Ag's filled d levels too high, so such a compound's gap is typically 0.6 to 1.1 eV too narrow, and can close."], "values": {"formation_energy_eV_per_atom": -0.401, "energy_above_hull_meV_per_atom": 207, "cohesive_energy_eV_per_atom": 4.87, "band_gap_eV": 2.82, "gap_is_direct": true, "least_direct_gap_eV": 2.82, "density_g_per_cm3": 1.8, "volume_Å3_per_atom": 10.09, "magnetic_order": "none", "covalent_groups_of_non_metals_per_formula_unit": {"C5H5N": 4, "PF6": 1}, "dimensions_of_bonding": 0, "is_polar": false, "nearest_neighbours_Å": {"C–H": 1.08, "C–N": 1.34, "P–F": 1.61, "Ag–N": 2.31}, "neighbours": {"Ag": "4 N at 2.31 Å [AgN₄ tetrahedron, angles 104 to 122°]", "C1 and C3": "1 H at 1.08 to 1.09 Å, 1 N at 1.34 Å and 1 C at 1.39 Å (N–C–C 123°)", "C2, C4 and C5": "1 H at 1.08 Å and 2 C at 1.39 Å (C–C–C 119°)", "P": "6 F (2 at 1.61 and 4 at 1.62 Å)", "N": "2 C at 1.34 Å (118° apart) and 1 Ag at 2.31 Å", "H1, H2, H3, H4 and H5": "1 C at 1.08 to 1.09 Å", "F1 and F2": "1 P at 1.61 to 1.62 Å"}, "lowest_mixture_of_other_formulas": [{"formula": "NH4F", "space_group": "P-43m", "share_of_atoms": 0.404, "formation_energy_eV_per_atom": -0.962, "structure_is_from": "our own calculations"}, {"formula": "C", "share_of_atoms": 0.363}, {"formula": "CH4", "space_group": "I-43m", "share_of_atoms": 0.108, "formation_energy_eV_per_atom": -0.258, "structure_is_from": "the Materials Project"}, {"formula": "PNH3F5", "space_group": "P2_1/c", "share_of_atoms": 0.096, "formation_energy_eV_per_atom": -1.989, "structure_is_from": "the Materials Project"}, {"formula": "AgP2", "space_group": "P2_1/c", "share_of_atoms": 0.014, "formation_energy_eV_per_atom": -0.041, "structure_is_from": "the Materials Project"}, {"formula": "Ag", "share_of_atoms": 0.014}], "energy_above_that_mixture_meV_per_atom": 207}, "structure": {"cell": {"a": 13.404, "c": 5.838}, "sites": [["Ag", "2a", 0, 0, 0], ["C", "8g", 0.0657, 0.2174, 0.8347], ["C", "8g", 0.0962, 0.2912, 0.6838], ["C", "8g", 0.0957, 0.8533, 0.3711], ["C", "8g", 0.1543, 0.2642, 0.4961], ["C", "8g", 0.1647, 0.8194, 0.5303], ["P", "2c", 0, 0.5, 0.25], ["N", "8g", 0.0893, 0.1208, 0.8076], ["H", "8g", 0.0199, 0.2358, 0.9822], ["H", "8g", 0.0175, 0.8343, 0.3866], ["H", "8g", 0.0738, 0.3678, 0.7121], ["H", "8g", 0.1399, 0.7741, 0.6726], ["H", "8g", 0.1774, 0.3199, 0.3724], ["F", "4f", 0, 0.5, 0.5261], ["F", "8g", 0.0211, 0.6191, 0.2495]], "relaxed_in": "r²SCAN+rVV10", "before_relaxation": {"source": "a measured one from the Crystallography Open Database", "space_group": "I-4", "cell": {"a": 13.441, "c": 6.185}, "sites": [["Ag", "2a", 0, 0, 0], ["C", "8g", 0.0578, 0.2178, 0.8328], ["C", "8g", 0.0906, 0.2926, 0.6943], ["C", "8g", 0.0989, 0.8548, 0.3554], ["C", "8g", 0.1529, 0.2678, 0.5251], ["C", "8g", 0.1691, 0.8186, 0.4983], ["P", "2c", 0, 0.5, 0.25], ["N", "8g", 0.0829, 0.1218, 0.8078], ["H", "8g", 0.0165, 0.2345, 0.949], ["H", "8g", 0.0323, 0.8346, 0.3686], ["H", "8g", 0.0711, 0.3574, 0.7152], ["H", "8g", 0.1501, 0.7758, 0.6087], ["H", "8g", 0.1757, 0.3169, 0.4296], ["F", "4f", 0, 0.5, 0.506], ["F", "8g", 0.0217, 0.6174, 0.2497]]}}, "measured": ["Measured at 100 K: a = 13.441 Å and c = 6.185 Å (doi:10.1107/S2056989024006972; COD 1573323). The relaxed volume is 6.1% smaller. In the measured cell, the relaxed fractional coordinates put every atom but H within 0.21 Å of its measured place, and every H within 0.42 Å. A measured place of H is often rough, above all where it was found with X-rays, which hardly see H and put it too near the atom that it is bonded to."], "notes_on_the_results": {"notes": ["DFT reaches this structure both by itself and after a learned potential has taken the relaxation's first steps. No distortion of lower symmetry was looked for, except any that an order of spins or orbitals brings, so the crystal may be unstable against one.", "Its volume ends 6% smaller than in the measured structure from which it began. The calculation leaves out thermal and zero-point expansion.", "The strongest bonds, judged by their lengths, form separate AgC₂₀N₄H₂₀ and PF₆ groups, and the shortest contact between those is H–F at 2.30 Å. Between atoms other than H it is F–F at 2.61 Å.", "The NH₄F in the mixture lies 11 meV per atom below a measured form, which is in space group P6_3mc (COD 2107259).", "No moments survive from a start with parallel spins.", "The band gap is direct, at Γ."]}, "run_times": {"relaxation_and_ground_state": ["The learned potential PET-MAD, first guess at the structure, which DFT may not use (52 atoms): 27 s on 4 vCPUs (AMD EPYC).", "r²SCAN+rVV10 single point, 2 runs (52 atoms, 24 k-points, spin-polarised): 16 to 17 s each on 16 vCPUs (AMD EPYC).", "r²SCAN+rVV10 relaxation, 5 runs (52 atoms): from 14 s (24 k-points, 2 steps) to 37 s (24 k-points, 12 steps) on 16 vCPUs (AMD EPYC), summing to 1.9 min.", "r²SCAN+rVV10 single point with band energies, 2 runs (52 atoms, 24 k-points): 8 s (bands at 9 k-points) and 20 s (bands at 37 k-points) on 16 vCPUs (AMD EPYC).", "Together these used 48 vCPU-minutes."]}}